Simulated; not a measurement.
{"formula": "SrGa2P2", "space_group": "P2/m", "property": "band gap", "method": {"name": "HSE06, without phonons or spin–orbit coupling, but for the values that name the coupling", "program": "dft", "known_error": "In our tests on 150 semiconductors to which it gave 1 to 4 eV, HSE06 missed the measured gap by 0.3 eV on average, and was up to about 1 eV too narrow in ionic ones."}, "notes": ["Coordinates of k are in the reciprocal axes of the conventional cell."], "structure": {"cell": {"a": 9.408, "b": 3.916, "c": 12.215, "beta": 96.23}, "sites": [["Sr", "1a", 0, 0, 0], ["Sr", "1g", 0.5, 0, 0.5], ["Sr", "2n", 0.1963, 0.5, 0.2786], ["Ga", "2m", 0.111, 0, 0.5659], ["Ga", "2m", 0.3975, 0, 0.0548], ["Ga", "2n", 0.1986, 0.5, 0.8269], ["Ga", "2n", 0.3998, 0.5, 0.7217], ["P", "2m", 0.0586, 0, 0.759], ["P", "2m", 0.4468, 0, 0.2538], ["P", "2n", 0.244, 0.5, 0.0246], ["P", "2n", 0.2609, 0.5, 0.5396]], "relaxed_in": "r²SCAN", "starting_structure": "a calculated one from the Open Quantum Materials Database"}, "values": {"band_gap_eV": 1.03, "gap_type": "indirect", "valence_top_at": "zone-boundary point k = (0.5, 0, −0.5)", "conduction_bottom_at": "Γ", "least_direct_gap_eV": 1.25, "least_direct_gap_at": "zone-boundary point k = (0.5, 0, −0.5)", "band_gap_with_spin_orbit_eV": 1.03}, "ground_state": {"method": "r²SCAN", "program": "dft", "energy_above_hull_meV_per_atom": 0, "band_gap_eV": 0.74, "magnetic_order": "none"}, "notes_on_the_results": {"notes": ["Spin–orbit coupling doesn't change the gap in r²SCAN on this structure, and so is taken not to change HSE06's."]}, "run_times": {"this_property": ["HSE06 single point with band energies (20 atoms, 36 k-points, bands at 6 k-points): 34 s on 32 vCPUs (AMD EPYC).", "r²SCAN+SOC single point with band energies (20 atoms, 36 k-points, with a search for the band edges over many further k-points): 35 s on 16 vCPUs (AMD EPYC).", "Together these used 27 vCPU-minutes.", "Of these, the runs added for a study of the band edges with spin–orbit coupling (methods run: r²SCAN+SOC) used 9.3 vCPU-minutes.", "A calculation may also rest on runs that weren't added for it."]}}